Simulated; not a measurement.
{"formula": "Ba2WF8", "space_group": "C2/m", "property": "effective masses", "method": {"name": "r²SCAN+U without spin–orbit coupling or phonons, as the bare bands' conductivity masses, averaged over each edge's carriers at 300 K", "program": "The DFT code and BoltzTraP2 26.3.1"}, "notes": ["A carrier's mass is the harmonic mean over directions.", "The distance to the next band is the least at one k-point, among the states within 0.1 eV of the edge.", "A density-of-states mass is that of one band with both spins which would hold as many carriers.", "Spin–orbit coupling on its heavy atoms can change the masses markedly.", "The moments are held in their order, which a real crystal may have lost at 300 K. Another order, even of nearly the same energy, can halve or double a heavy mass.", "Values are capped at 50 mₑ. A heavier mass is only rough, and the interpolation's noise can make it far too light.", "These masses can depend strongly on the U, and with the same U two codes differed by a quarter in one of our tests. Real carriers in such a crystal may hop as small polarons, which are left out.", "Coordinates of k are in the reciprocal axes of the conventional cell.", "The remaining notes are on the crystal's structure and ground state.", "The gap in r²SCAN+U may be too narrow, but a U on Mo or W can also open a gap in a crystal that is really a metal.", "The magnetic orders were compared without spin–orbit coupling, which is strong on W, and can change which is lowest.", "r²SCAN+U can choose the wrong magnetic order, or give one to a crystal that really has none."], "caution": "Some of these results are doubtful; see the notes after them.", "values": {"electron_mass_mₑ": 27, "electron_masses_by_direction_mₑ": {"along c": 12, "normal to the bc plane": "over 50", "along b": "over 50"}, "electron_density_of_states_mass_mₑ": 11, "effective_density_of_conduction_states_at_300_K_per_cm3": 9e+20, "conduction_bottom_at": "zone-boundary point k = (0, 0, 0.5)", "distance_to_the_next_conduction_band_of_its_spin_eV": 1.99, "distance_to_the_conduction_bottom_of_the_other_spin_eV": 0.97, "hole_mass_mₑ": 19, "hole_masses_by_direction_mₑ": {"at 2° from c": 7.2, "at 2° from the normal to the bc plane": "over 50", "along b": "over 50"}, "hole_density_of_states_mass_mₑ": 11, "effective_density_of_valence_states_at_300_K_per_cm3": 9.4e+20, "valence_top_at": "zone-boundary point k = (1, 0, 0)", "distance_to_the_next_valence_band_of_its_spin_eV": 0.31, "distance_to_the_valence_top_of_the_other_spin_eV": 2.62}, "structure": {"cell": {"a": 10.778, "b": 7.962, "c": 4.973, "beta": 108.92}, "sites": [["Ba", "4i", 0.3374, 0, 0.6421], ["W", "2a", 0, 0, 0], ["F", "4i", 0.1113, 0, 0.7627], ["F", "4i", 0.4109, 0, 0.1929], ["F", "8j", 0.1244, 0.1663, 0.2519]], "relaxed_in": "r²SCAN+U (U = 3 eV on W)", "starting_structure": "a calculated one from the Alexandria database"}, "ground_state": {"method": "r²SCAN+U", "program": "dft", "energy_above_hull_meV_per_atom": 28, "magnetic_order": "ferromagnetic", "kind_of_order_is_decided_in_this_method": false}, "notes_on_the_results": {"notes": ["Electrons, whose edge lies at the zone-boundary point k = (0, 0, 0.5): 12.2 mₑ along c, 63 normal to the bc plane and 73 along b, with a harmonic mean of 26.8. Their density-of-states mass, that of one band with both spins which would hold as many carriers as all their valleys do, is 10.9 mₑ. At the edge's own wavevector, the next band of its spin lies 3.57 eV higher. Among the states within 0.1 eV of the edge, that vertical distance falls to about 1.99 eV. The other spin's edge lies about 0.97 eV higher.", "Holes, whose edge lies at the zone-boundary point k = (1, 0, 0): 7.21 mₑ at 2° from c, 110 at 2° from the normal to the bc plane and 170 along b, with a harmonic mean of 19.5. Their density-of-states mass, that of one band with both spins which would hold as many carriers as all their valleys do, is 11.2 mₑ. At the edge's own wavevector, the next band of its spin lies 0.48 eV lower. Among the states within 0.1 eV of the edge, that vertical distance falls to about 0.31 eV. The other spin's edge lies about 2.62 eV lower.", "The remaining notes are on the crystal's structure and ground state.", "The magnetic order is undecided, since the lowest states are too close to rank with confidence.", "The gap depends on the order: in r²SCAN+U and on the same k-points, another state, with opposed spins and no net moment, has a gap that is 0.11 eV wider."], "on_the_method": {"known_error": "We have no test on magnets or on bands as narrow as its electrons' and holes', whose masses depend strongly on the functional and the U, and whose real carriers often hop as small polarons."}}, "run_times": {"this_property": ["r²SCAN+U single point with band energies, 4 runs (11 atoms, 192 k-points, spin-polarised): from 17 s (bands at 89 k-points) to 33 s (bands at 320 k-points) on 16 vCPUs (AMD EPYC), summing to 97 s.", "BoltzTraP2, band interpolation and Boltzmann transport (11 atoms, 3 bands, 115 irreducible k-points): 3 s on 4 vCPUs (Intel Xeon).", "Together these used 26 vCPU-minutes."]}}